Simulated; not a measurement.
{"formula": "PbTe3", "space_group": "I4/mmm", "property": "band gap", "method": {"name": "HSE06, without phonons or spin–orbit coupling, but for the values that name the coupling", "program": "dft", "known_error": "In our tests HSE06 closed several narrow gaps, of up to 0.3 eV, and an optical one of 0.75 eV. A zero can also be false where the real crystal has a lower symmetry."}, "notes": ["The calculation keeps the crystal's symmetry, so it could miss a gap that needs orbitals or charges to order, or atoms to pair."], "caution": "The crystal's structure or ground state is in some doubt; see the notes after the results.", "structure": {"cell": {"a": 4.538, "c": 12.789}, "sites": [["Pb", "2a", 0, 0, 0], ["Te", "2b", 0, 0, 0.5], ["Te", "4e", 0, 0, 0.2491]], "relaxed_in": "r²SCAN+rVV10", "starting_structure": "a calculated one from the Alexandria database"}, "values": {"band_gap_eV": 0.0, "band_gap_with_spin_orbit_eV": 0.0}, "ground_state": {"method": "r²SCAN+rVV10", "program": "dft", "energy_above_hull_meV_per_atom": 101, "band_gap_eV": 0.0, "band_gap_with_spin_orbit_eV": 0.0, "magnetic_order": "none"}, "notes_on_the_results": {"notes": ["When HSE06 is made self-consistent with spin–orbit coupling, there is still no gap.", "The remaining notes are on the crystal's structure and ground state.", "The crystal's relaxation began in space group Immm with 4 atoms in the primitive cell, and ended within 0.03 Å of the higher symmetry of space group I4/mmm.", "Another structure of this formula, one from Alexandria in space group P4/mmm, lies 38 meV per atom below the crystal."]}, "run_times": {"this_property": ["HSE06 single point with band energies (4 atoms, 147 k-points, bands at 9 k-points): 16 s on 16 vCPUs (AMD EPYC).", "r²SCAN+SOC single point with band energies (4 atoms, 200 k-points, with a search for the band edges over many further k-points): 15 s on 16 vCPUs (AMD EPYC).", "HSE06+SOC single point with band energies (4 atoms, 147 k-points, bands at 2 k-points): 1.8 min on 16 vCPUs (AMD EPYC).", "r²SCAN single point, 2 runs (4 atoms): 5 s (75 k-points) and 18 s (1,728 k-points) on 4 vCPUs (AMD EPYC).", "r²SCAN single point with band energies (4 atoms, 400 k-points, bands at 153 k-points): 12 s on 4 vCPUs (AMD EPYC).", "Together these used 40 vCPU-minutes."]}}